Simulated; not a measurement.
{"formula": "Na2NpGeO6", "space_group": "P4_2/m", "property": "Mössbauer parameters", "of": {"nucleus": "237Np"}, "method": {"name": "r²SCAN", "program": "dft", "known_error": "In our tests its isomer shifts missed 6 measured ones by 6 mm/s on average, of a range of 92."}, "notes": ["The parameters are for atoms at rest. They are calculated with harder PAW data than usual. Velocities are for the γ ray of 59.54 keV. They are calculated without the U, on the structure and in the magnetic order that r²SCAN+U gave. The coupling is eQVzz, for the ground level's tabulated quadrupole moment Q of +3886 mb (Stone, IAEA, INDC(NDS)-0833, 2021).", "The isomer shift is against NpAl₂, from the density at the nucleus by a straight line that is fitted to the measured shifts of 6 sites. So few sites, of which only one is in a metal, make the known error itself unsure. The one of Np(VI) was missed by 16 mm/s when it was left out of the fit. We haven't compared this nucleus's calculated couplings with measured ones.", "Spin–orbit coupling is left out, which can move the gradients at and beside Np. In our tests it moved some heavy elements' by next to nothing, and Bi's in Bi₂Se₃ by over half.", "The gradients are those of the magnetic state, whose order, uneven filling of the orbitals or slight distortion can give a site a gradient or an asymmetry that the structure's symmetry forbids.", "The line was fitted to shifts from −57 to +35 mm/s, so one outside that range may be further off.", "The remaining notes are on the crystal's structure and ground state.", "The ground state's moments on neptunium are the spins alone, without the orbital moments that spin–orbit coupling brings. The real moments on neptunium, and their order, may be quite different, or they may vanish.", "With spin–orbit coupling a gap in r²SCAN+U is usually too narrow, so it needn't be nearer the real one than the gap without.", "r²SCAN+U can choose the wrong magnetic order, or give one to a crystal that really has none."], "caution": "The crystal's structure or ground state is in some doubt; see the notes after the results.", "structure": {"cell": {"a": 5.36, "c": 9.605}, "sites": [["Na", "2c", 0, 0.5, 0], ["Na", "2e", 0, 0, 0.25], ["Np", "2d", 0, 0.5, 0.5], ["Ge", "2f", 0.5, 0.5, 0.25], ["O", "4j", 0.2027, 0.158, 0], ["O", "8k", 0.2689, 0.3395, 0.3453]], "relaxed_in": "r²SCAN+U (U = 1 eV on Np)", "starting_structure": "a guess, made by putting other elements into another crystal's structure, and relaxing or resizing it with learned potentials"}, "values": {"sites": {"Np": {"isomer_shift_mm_per_s": -58, "quadrupole_coupling_mm_per_s": null}}}, "ground_state": {"method": "r²SCAN+U", "program": "dft", "energy_above_hull_meV_per_atom": 0, "magnetic_order": "ferromagnetic", "kind_of_order_is_decided_in_this_method": false}, "notes_on_the_results": {"notes": ["At Np the calculation gives a quadrupole coupling eQVzz of +215.81 mm/s, from Vzz = +110 at right angles to c (towards a neighbouring O) and η = 0.50, with Vzz in 10²¹ V/m².", "No quadrupole coupling is given as a value, since the f shell may be partly filled, and this calculation can't be relied on for which of its orbitals are filled.", "No hyperfine field is given, since at Np it usually comes mostly from the 5f electrons' orbital moment, which needs spin–orbit coupling.", "The remaining notes are on the crystal's structure and ground state.", "The magnetic order is undecided, since the lowest states are too close to rank with confidence.", "The gap depends on the order: in r²SCAN+U and on the same k-points, another state, with opposed spins and no net moment, has a gap that is 0.06 eV wider.", "The electrons with a U may settle in several states, and this is the lowest that a search found in this cell."]}, "run_times": {"this_property": ["r²SCAN single point (20 atoms, 36 k-points, spin-polarised): 55 s on 4 vCPUs (Intel Xeon).", "r²SCAN single point (20 atoms, 150 k-points, spin-polarised): 50 s on 16 vCPUs (Intel Xeon).", "r²SCAN single point with electric field gradients (20 atoms, 150 k-points, spin-polarised, 800 eV cutoff): 55 s on 16 vCPUs (Intel Xeon).", "Together these used 32 vCPU-minutes."]}}